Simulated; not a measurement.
{"formula": "In2ZrCl5F", "space_group": "I4mm", "property": "spin–orbit splittings at the band edges", "method": {"name": "r²SCAN with spin–orbit coupling", "program": "dft", "known_error": "In our tests on 11 semiconductors with no atom heavier than tellurium, r²SCAN's split-off energies were typically 5% under the measured ones (in Carrier and Wei, arXiv:cond-mat/0403409), while its gaps are usually too narrow, and its spin splittings have had only one test against measurement (Sakano et al., arXiv:1205.3005)."}, "notes": ["The bands, and so the gap, were made self-consistent with spin–orbit coupling, with no atom moved.", "Coordinates of k are in the reciprocal axes of the conventional cell.", "The remaining notes are on the crystal's structure and ground state.", "The gap of a halide in r²SCAN+rVV10 is typically 25 to 35% too narrow, by our tests."], "caution": "The crystal's structure or ground state is in some doubt; see the notes after the results.", "values": {"r²SCAN_gap_without_the_coupling_eV": 2.74, "r²SCAN_gap_with_the_coupling_eV": 2.74, "valence_top_at": "zone-boundary point k = (0, 0, 1)", "conduction_bottom_at": "Γ", "valence_spin_splitting_meV": 0, "valence_spin_splitting_coefficient_α_eV_Å": "under 0.05", "conduction_spin_splitting_meV": 0, "conduction_spin_splitting_coefficient_α_eV_Å": "under 0.05"}, "structure": {"cell": {"a": 7.037, "c": 9.509}, "sites": [["In", "4b", 0, 0.5, 0], ["Zr", "2a", 0, 0, 0.2342], ["Cl", "2a", 0, 0, 0.9733], ["Cl", "8c", 0.2491, 0.2491, 0.2233], ["F", "2a", 0, 0, 0.4389]], "relaxed_in": "r²SCAN+rVV10", "starting_structure": "a calculated one from the Alexandria database"}, "ground_state": {"method": "r²SCAN+rVV10", "program": "dft", "energy_above_hull_meV_per_atom": 52, "magnetic_order": "none"}, "notes_on_the_results": {"notes": ["Without the coupling, neither edge is a threefold level that lies clear of the other bands, so no split-off energy is given.", "Spins at the valence edge: the band's two branches lie within 1 meV of each other. Near the zone-boundary point k = (0, 0, 1) they have no splitting that is linear in k, or one with a coefficient under 0.05 eV Å. The fit gives about 0.033, which is too small to be resolved here.", "Spins at the conduction edge: the band's two branches lie within 1 meV of each other. Near Γ they have no splitting that is linear in k, or one with a coefficient under 0.05 eV Å. The fit gives about 0.009, which is too small to be resolved here.", "The remaining notes are on the crystal's structure and ground state.", "The crystal's relaxation moved far from the starting structure.", "The crystal's strongest bonds, judged by their lengths, formed layers before its relaxation, and now form a three-dimensional network."]}, "run_times": {"this_property": ["r²SCAN single point, 2 runs (9 atoms): 9 s (75 k-points) and 15 s (192 k-points) on 4 vCPUs (Intel Xeon).", "r²SCAN single point with band energies, 2 runs (9 atoms, 75 k-points): 10 s (bands at 6 k-points) and 17 s (bands at 34 k-points) on 4 vCPUs (Intel Xeon).", "r²SCAN+SOC single point with band energies (9 atoms, 75 k-points, with a search for the band edges over many further k-points): 28 s on 16 vCPUs (Intel Xeon).", "Together these used 11 vCPU-minutes."]}}